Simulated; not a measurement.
{"formula": "BiSbO4", "space_group": "C2/c", "property": "Seebeck coefficient against doping and temperature", "of": {"carriers": "holes"}, "method": {"name": "Boltzmann equation at a constant relaxation time, on r²SCAN's bands with spin–orbit coupling", "program": "The DFT code and BoltzTraP2 26.3.1"}, "notes": ["BoltzTraP2 interpolated the bands from 236 k-points that symmetry leaves distinct, and misses further points near the edges by about 1 meV.", "Each mass is that of one parabolic band with as many holes and the same conductivity or Seebeck coefficient.", "The values without an axis are for grains of all orientations side by side. In so low a symmetry the axes are the conductivity's principal ones, which are found anew at each doping and temperature.", "While one sign of carrier conducts, the coefficient depends on how the relaxation time changes with energy, and not on its length. The second set of values has scattering in proportion to the density of states, which in doped crystals missed measurements by more, nearly always falling short, and sometimes had the wrong sign.", "Doping only moves the Fermi level in the static crystal's bands, which is crude at 10²¹ per cm³. Phonon drag and polarons are left out, and whether the crystal can be so doped or so heated isn't calculated.", "The remaining notes are on the crystal's structure and ground state.", "With spin–orbit coupling a gap in r²SCAN is usually too narrow, so it needn't be nearer the real one than the gap without."], "caution": "Some of these results are doubtful; see the notes after them.", "structure": {"cell": {"a": 12.056, "b": 4.917, "c": 5.507, "beta": 104.96}, "sites": [["Bi", "4e", 0, 0.2379, 0.25], ["Sb", "4c", 0.25, 0.25, 0], ["O", "8f", 0.0963, 0.0921, 0.9614], ["O", "8f", 0.1879, 0.4599, 0.6828]], "relaxed_in": "r²SCAN", "starting_structure": "a measured one from the Crystallography Open Database"}, "values": {"net_doping_per_cm3": [1e+18, 1e+19, 1e+20, 1e+21], "seebeck_coefficient_microvolt_per_K": {"300 K": [657, 459, 263, 101], "600 K": [757, 558, 362, 180], "900 K": [813, 614, 417, 226]}, "seebeck_coefficient_with_scattering_by_density_of_states_microvolt_per_K": {"300 K": [611, 413, 216, 35], "600 K": [688, 490, 292, 106], "900 K": [745, 546, 349, 159]}, "seebeck_coefficient_by_axis_microvolt_per_K": {"best conducting": {"300 K": [651, 453, 258, 95], "600 K": [747, 549, 352, 170], "900 K": [801, 603, 405, 214]}, "second": {"300 K": [667, 468, 271, 92], "600 K": [750, 552, 355, 169], "900 K": [807, 608, 411, 220]}, "third": {"300 K": [675, 478, 284, 160], "600 K": [818, 620, 424, 240], "900 K": [866, 668, 469, 274]}}, "conductivity_over_relaxation_time_1e18_per_ohm_m_s": {"300 K": [0.011, 0.11, 1.1, 9.4], "600 K": [0.0085, 0.085, 0.84, 7.5], "900 K": [0.0066, 0.066, 0.66, 6.0]}, "conductivity_over_relaxation_time_by_axis_1e18_per_ohm_m_s": {"best conducting": {"300 K": [0.022, 0.22, 2.2, 18], "600 K": [0.016, 0.16, 1.6, 14], "900 K": [0.012, 0.12, 1.2, 11]}, "second": {"300 K": [0.0082, 0.082, 0.83, 7.5], "600 K": [0.0064, 0.064, 0.63, 5.5], "900 K": [0.0048, 0.048, 0.47, 4.3]}, "third": {"300 K": [0.0028, 0.028, 0.28, 2.8], "600 K": [0.0031, 0.031, 0.31, 3.2], "900 K": [0.0031, 0.032, 0.32, 3.2]}}, "fermi_level_below_the_valence_band_top_eV": {"300 K": [-0.14, -0.08, -0.01, 0.08], "600 K": [-0.34, -0.22, -0.1, 0.04], "900 K": [-0.56, -0.38, -0.2, -0.01]}, "conductivity_mass_in_electron_masses": {"300 K": [2.5, 2.5, 2.6, 3.0], "600 K": [3.3, 3.3, 3.3, 3.8], "900 K": [4.3, 4.3, 4.3, 4.7]}, "seebeck_mass_in_electron_masses": {"300 K": [3.5, 3.5, 3.5, 3.6], "600 K": [3.8, 3.8, 3.9, 4.0], "900 K": [3.9, 4.0, 4.0, 4.0]}, "highest_power_factor_over_relaxation_time_1e10_W_per_m_K2_s": {"300 K": 10, "600 K": 24, "900 K": 31}, "doping_at_that_power_factor_per_cm3": {"300 K": 4e+20, "600 K": 1e+21, "900 K": 1e+21}, "seebeck_coefficient_at_that_power_factor_microvolt_per_K": {"300 K": 152, "600 K": 180, "900 K": 226}, "gap_of_these_bands_eV": 3.17}, "ground_state": {"method": "r²SCAN", "program": "dft", "energy_above_hull_meV_per_atom": 0, "magnetic_order": "none"}, "notes_on_the_results": {"notes": ["The bands have a gap of 3.17 eV, against a gap of 3.36 eV without spin–orbit coupling.", "Within 0.3 eV of their top, the valence bands have maxima at Γ (one valley) and at a point near k = (0.14, 0, 0.18) (2 valleys, 0.17 eV lower). Here k is in the reciprocal axes of the conventional cell. Valleys with a barrier of under 15 meV between them count as one.", "The highest power factor is sought among the dopings of 10¹⁷ to 10²¹ per cm³ that give the coefficient the carriers' own sign, and leave the Fermi level within 0.5 eV of the gap. At 600 and 900 K it is still rising at one of those limits.", "The remaining notes are on the crystal's structure and ground state.", "Without spin–orbit coupling, a wide gap in r²SCAN of an oxide of Bi is typically within about 10% of the measured edge of absorption."], "on_the_method": {"known_error": "In our only tests with gaps over 1 eV in r²SCAN, on three oxides and TiCoSb, whose gaps reach 2.2 eV, it fell short of all 14 measured coefficients, typically by a third."}}, "run_times": {"this_property": ["r²SCAN+SOC single point with band energies, 3 runs (12 atoms, 60 k-points): from 14 s (bands at 61 k-points) to 25 s (bands at 131 k-points) on 16 vCPUs (AMD EPYC), summing to 55 s.", "BoltzTraP2, band interpolation and Boltzmann transport (12 atoms, 10 bands, 236 irreducible k-points): 11 s on 4 vCPUs (AMD EPYC).", "BoltzTraP2, band interpolation and search for valleys (12 atoms, 10 bands, 236 irreducible k-points): 4 s on 4 vCPUs (AMD EPYC).", "Together these used 16 vCPU-minutes."]}}